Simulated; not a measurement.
{"subject": "Diffusion of Ge along the Σ9 (114)[1-10] symmetric tilt boundary of Mo (bcc)", "series": ["Solutes and the host's own atoms diffusing along the Σ9 (114)[1-10] symmetric tilt boundary of Mo (bcc), in which the moving element changes", "Diffusion of Ge along grain boundaries of Mo (bcc), in which the boundary changes", "Diffusion of Ge along the Σ9 (114)[1-10] symmetric tilt boundary of metals, in which the host changes"], "method": "Plane-wave PAW r²SCAN, at a cutoff of 450 eV, with no spin–orbit coupling, zero-point energy, tunnelling or entropy. The periodic cell has 144 sites and one defect, 8.9 Å from its images. Its size is fixed, as are the atoms at its second boundary, 13.6 Å away. The perfect crystal's cell has 128 sites, and meshes that are about as dense. A learned potential proposed the defect's forms and the hops between them, some of several atoms at once, within about 4.5 Å of the boundary. An optimiser of ours then relaxed on r²SCAN's forces the forms that might be lowest, and the forms and saddles of the lowest routes, aiming at 0.03 eV/Å, on 5 k-points and with a Gaussian smearing of 0.25 eV. Those runs had no spin. It passed by those of the host's hops that the potential, corrected by the case's DFT results, put about 0.3 eV or more under their route's top. For some lesser hop it found only a path that stays under the route's top, and no saddle. Hops in which atoms pass from site to site in a ring round the cell were left out. Each relaxed hop was traced from end to end, in steps that move no atom by more than about 1 Å, so a short one may have no points but its ends and its top. No frequencies were calculated. Each energy is a single point on 24 k-points, with a search for lower electronic states, extrapolated from a smearing of 0.15 eV. There the program solves a few k-points and interpolates to the rest, and the search's trials take a coarser mesh. The other methods are such single points on r²SCAN's deciding structures, on 24 k-points, scaled to their own volume of Mo: PBEsol (300 eV, lengths × 0.9932) and RPBE (300 eV, lengths × 1.008). Lengths, charges and moments are r²SCAN's. A route is a chain of hops that carries Ge on without end, at least partly along the named direction, and its migration barrier is its highest point over that defect's lowest form. A guest and its vacancy or extra atom travel together, within about half the cell's width, so routes on which they part are left out. Each activation energy counts from the lowest state in its own cell, so where the boundary binds the mover it can have a higher one than the crystal and still carry more. An activation energy adds the cost of forming that defect from the lowest state of Ge in the same cell, with the host's atoms taken from or given to the perfect crystal.", "known_errors": "In random cases without a gap, a second search, twice as hard and on another potential, changed the easiest direction's value by 0.03 eV on average (2% of the mean value), and by over 0.1 eV in 4 of 32, and the other direction's by 0.02 eV on average (1% of the mean value), and by over 0.1 eV in 3 of 32. In tests, mostly of metals' grain boundaries, a new search in a cell of about twice the area changed the easiest direction's value by 0.15 eV on average (8% of the mean value), and by over 0.1 eV in 7 of 12, and the other direction's by 0.13 eV on average (6% of the mean value), and by over 0.1 eV in 3 of 11. One ordered boundary or interface at 0 K isn't a real one, which is more disordered and has many routes.", "lab_check": "This sort missed its lab check, of activation energies in metals. Differences between guests in one metal were off by 0.41 eV, or 148% of their measured size. Differences between metals' self-diffusion were off by 0.50 eV, or 54% of their measured size. Most guests' measurements are of the triple product, which includes segregation, and were compared with the route's top over the guest in the perfect crystal. The median of three of our higher-energy boundaries stood for a polycrystal. Each was taken in its easiest direction, though a real polycrystal needs the harder ones too.", "clean_boundary": {"method": "r²SCAN", "crystal": "bcc", "sigma": 9, "disorientation_deg": 38.94, "energy_J_m2": 2.092, "excess_volume_A": 0.28, "work_of_separation_J_m2": 4.62, "roomiest_hole_radius_A": 2.16, "roomiest_hole_radius_in_the_bulk_A": 1.76, "repeat_in_coincidence_cells": 1, "found_by": "A search of 4,079 trials on interatomic potentials, ranked by the learned PET-MAD, varied the grains' slide, the boundary's number of atoms and its repeat, at the crystal's composition. r²SCAN relaxed the lowest candidates, and this is the lowest of those that ended soundly, or the simplest that ties with it."}, "in_the_perfect_crystal": [{"defect": "Ge on a site", "searched": {"PET-MAD": {"starts": 5, "forms": 1}, "r²SCAN": {"forms": 1}}, "forms": [{"form": "A", "Ge": {"neighbours_A": {"Mo": [2.75, 2.75, 2.75, 2.76, 2.76, 2.76, 2.76, 2.76, 3.12, 3.12, 3.12, 3.12, 3.12, 3.12]}, "next_atom_beyond_those_A": 4.46, "Voronoi_volume_A3": 15.9, "from_the_nearest_Mo_site_A": 0.0, "Bader_charge_e": -0.57}, "over_the_lowest_form_eV": {"r²SCAN": 0.0}}], "lowest_form_over_the_lowest_state_of_Ge_here_eV": {"r²SCAN": 0.0, "PBEsol": 0.0, "RPBE": 0.0}}, {"defect": "Ge in place of Mo, with one Mo vacancy", "searched": {"PET-MAD": {"starts": 25, "forms": 7, "paths": 15}, "r²SCAN": {"forms": 2, "paths": 2}}, "forms": [{"form": "A", "Ge": {"neighbours_A": {"Mo": [2.7, 2.7, 2.7, 2.81, 2.81, 2.81, 2.93, 2.99, 2.99, 2.99, 3.24, 3.25, 3.25]}, "next_atom_beyond_those_A": 4.28, "Voronoi_volume_A3": 17.7, "from_the_nearest_Mo_site_A": 0.2, "Bader_charge_e": -0.55}, "emptiest_Mo_site_before_it_was_emptied": {"neighbours_A": {"Mo": [2.73, 2.73, 2.73, 2.73, 2.73, 2.73, 2.73, 2.73, 3.15, 3.15, 3.15, 3.15, 3.15, 3.15]}, "next_atom_beyond_those_A": 4.46, "Voronoi_volume_A3": 15.6}, "nearest_atom_to_that_site_now_A": 2.52, "Ge_to_that_A": 2.52, "over_the_lowest_form_eV": {"r²SCAN": 0.0}}, {"form": "B", "Ge": {"neighbours_A": {"Mo": [2.73, 2.73, 2.73, 2.73, 2.77, 2.77, 2.77, 2.77, 3.11, 3.11, 3.11, 3.11, 3.16]}, "next_atom_beyond_those_A": 4.41, "Voronoi_volume_A3": 16.2, "from_the_nearest_Mo_site_A": 0.04, "Bader_charge_e": -0.63}, "emptiest_Mo_site_before_it_was_emptied": {"neighbours_A": {"Mo": [2.73, 2.73, 2.73, 2.73, 2.73, 2.73, 2.73, 2.73, 3.15, 3.15, 3.15, 3.15, 3.15, 3.15]}, "next_atom_beyond_those_A": 4.46, "Voronoi_volume_A3": 15.6}, "nearest_atom_to_that_site_now_A": 2.71, "Ge_to_that_A": 3.11, "over_the_lowest_form_eV": {"r²SCAN": 0.33}}], "lowest_form_over_the_lowest_state_of_Ge_here_eV": {"r²SCAN": 2.68, "PBEsol": 2.64, "RPBE": 2.41}, "main_hops": [{"hop": 1, "between_forms": ["A", "A"], "atoms_that_move_A": [["Ge", 2.32]], "Ge_at_the_top": {"neighbours_A": {"Mo": [2.63, 2.63, 2.63, 2.63, 2.64, 2.64]}, "next_atom_beyond_those_A": 3.41, "Voronoi_volume_A3": 19.2, "Bader_charge_e": -0.4}, "top_over_its_two_ends_eV": {"r²SCAN": [0.41, 0.41]}, "top_over_the_lowest_form_eV": {"r²SCAN": 0.41}}, {"hop": 2, "between_forms": ["A", "B"], "atoms_that_move_A": [["Mo", 2.69]], "Mo_at_the_top": {"neighbours_A": {"Mo": [2.65, 2.65, 2.66, 2.69, 2.69], "Ge": [2.67]}, "next_atom_beyond_those_A": 3.28, "Voronoi_volume_A3": 19.2, "Bader_charge_e": 0.17}, "top_over_its_two_ends_eV": {"r²SCAN": [1.52, 1.19]}, "top_over_the_lowest_form_eV": {"r²SCAN": 1.52}}], "lowest_route_in_any_direction": {"hops_in_a_repeat": 5, "repeat_A": 2.74, "highest_hop": 2, "migration_barrier_eV": {"r²SCAN": 1.52, "PBEsol": 1.4, "RPBE": 1.35}}}, {"defect": "Ge as an interstitial, or on a site beside an interstitial Mo atom", "not_calculated": "The learned potential put this defect's forms, and any routes that it found, over 1 eV above another's."}], "at_the_boundary": [{"defect": "Ge on a site", "searched": {"PET-MAD": {"starts": 28, "forms": 13}, "r²SCAN": {"forms": 2}}, "forms": [{"form": "A", "Ge": {"height_A": 0.09, "neighbours_A": {"Mo": [2.57, 2.6, 2.65, 2.66, 2.66, 2.66, 2.66, 2.88, 2.9, 3.01, 3.01]}, "next_atom_beyond_those_A": 4.23, "Voronoi_volume_A3": 14.8, "from_the_nearest_Mo_site_A": 0.05, "Bader_charge_e": -0.79}, "over_the_lowest_form_eV": {"r²SCAN": 0.0}}], "lowest_form_over_the_lowest_state_of_Ge_here_eV": {"r²SCAN": 0.0, "PBEsol": 0.0, "RPBE": 0.0}}, {"defect": "Ge in place of Mo, with one Mo vacancy", "searched": {"PET-MAD": {"starts": 284, "forms": 292, "paths": 643}, "r²SCAN": {"forms": 17, "paths": 7, "further_tops_looked_at": 7}}, "forms": [{"form": "A", "Ge": {"height_A": 0.11, "neighbours_A": {"Mo": [2.56, 2.6, 2.64, 2.65, 2.65, 2.66, 2.66, 2.79, 2.86, 3.07, 3.08]}, "next_atom_beyond_those_A": 4.18, "Voronoi_volume_A3": 14.7, "from_the_nearest_Mo_site_A": 0.1, "Bader_charge_e": -0.75}, "emptiest_Mo_site_before_it_was_emptied": {"height_A": 0.08, "neighbours_A": {"Mo": [2.55, 2.6, 2.64, 2.67, 2.67, 2.67, 2.67, 2.96, 2.97, 3.07, 3.07]}, "next_atom_beyond_those_A": 4.21, "Voronoi_volume_A3": 15.1}, "nearest_atom_to_that_site_now_A": 2.18, "Ge_to_that_A": 4.45, "over_the_lowest_form_eV": {"r²SCAN": 0.0}}, {"form": "B", "Ge": {"height_A": 0.11, "neighbours_A": {"Mo": [2.59, 2.6, 2.63, 2.63, 2.65, 2.65, 2.68, 2.84, 2.9, 2.95, 2.95]}, "next_atom_beyond_those_A": 4.23, "Voronoi_volume_A3": 14.6, "from_the_nearest_Mo_site_A": 0.08, "Bader_charge_e": -0.79}, "emptiest_Mo_site_before_it_was_emptied": {"height_A": 1.26, "neighbours_A": {"Mo": [2.64, 2.64, 2.67, 2.67, 2.67, 2.67, 2.73, 3.07, 3.14, 3.19, 3.19, 3.38, 3.38]}, "next_atom_beyond_those_A": 4.15, "Voronoi_volume_A3": 16.3}, "nearest_atom_to_that_site_now_A": 1.5, "Ge_to_that_A": 6.26, "host_atoms_well_off_their_sites": 1, "over_the_lowest_form_eV": {"r²SCAN": 0.04}}, {"form": "C", "Ge": {"height_A": 0.1, "neighbours_A": {"Mo": [2.54, 2.59, 2.64, 2.64, 2.65, 2.66, 2.66, 2.84, 2.87, 2.99, 3.03]}, "next_atom_beyond_those_A": 4.17, "Voronoi_volume_A3": 14.5, "from_the_nearest_Mo_site_A": 0.09, "Bader_charge_e": -0.77}, "emptiest_Mo_site_before_it_was_emptied": {"height_A": 0.08, "neighbours_A": {"Mo": [2.55, 2.6, 2.64, 2.67, 2.67, 2.67, 2.67, 2.96, 2.97, 3.07, 3.07]}, "next_atom_beyond_those_A": 4.21, "Voronoi_volume_A3": 15.1}, "nearest_atom_to_that_site_now_A": 2.17, "Ge_to_that_A": 5.14, "over_the_lowest_form_eV": {"r²SCAN": 0.08}}, {"form": "D", "Ge": {"height_A": 0.2, "neighbours_A": {"Mo": [2.56, 2.57, 2.6, 2.63, 2.65, 2.74, 2.75, 2.92, 2.98, 3.11]}, "next_atom_beyond_those_A": 3.97, "Voronoi_volume_A3": 16.2, "from_the_nearest_Mo_site_A": 0.18, "Bader_charge_e": -0.77}, "emptiest_Mo_site_before_it_was_emptied": {"height_A": 1.47, "neighbours_A": {"Mo": [2.63, 2.64, 2.67, 2.67, 2.68, 2.68, 2.73, 2.85, 3.07, 3.17, 3.17, 3.29, 3.29]}, "next_atom_beyond_those_A": 4.32, "Voronoi_volume_A3": 15.7}, "nearest_atom_to_that_site_now_A": 2.41, "Ge_to_that_A": 2.54, "over_the_lowest_form_eV": {"r²SCAN": 0.29}}, {"form": "E", "Ge": {"height_A": 1.45, "neighbours_A": {"Mo": [2.59, 2.6, 2.6, 2.66, 2.72, 2.81, 2.82, 2.86, 3.05, 3.15]}, "next_atom_beyond_those_A": 3.46, "Voronoi_volume_A3": 16.7, "from_the_nearest_Mo_site_A": 0.19, "Bader_charge_e": -0.73}, "emptiest_Mo_site_before_it_was_emptied": {"height_A": 0.08, "neighbours_A": {"Mo": [2.55, 2.6, 2.64, 2.67, 2.67, 2.67, 2.67, 2.96, 2.97, 3.07, 3.07]}, "next_atom_beyond_those_A": 4.21, "Voronoi_volume_A3": 15.1}, "nearest_atom_to_that_site_now_A": 2.24, "Ge_to_that_A": 2.52, "over_the_lowest_form_eV": {"r²SCAN": 0.34}}, {"form": "F", "Ge": {"height_A": 1.53, "neighbours_A": {"Mo": [2.43, 2.55, 2.56, 2.58, 2.66, 2.74, 2.75, 2.78, 2.82]}, "next_atom_beyond_those_A": 3.22, "Voronoi_volume_A3": 14.7, "from_the_nearest_Mo_site_A": 0.61, "Bader_charge_e": -0.72}, "emptiest_Mo_site_before_it_was_emptied": {"height_A": 1.47, "neighbours_A": {"Mo": [2.63, 2.64, 2.67, 2.67, 2.68, 2.68, 2.73, 2.85, 3.07, 3.17, 3.17, 3.29, 3.29]}, "next_atom_beyond_those_A": 4.32, "Voronoi_volume_A3": 15.7}, "nearest_atom_to_that_site_now_A": 1.65, "Ge_to_that_A": 4.69, "host_atoms_well_off_their_sites": 2, "over_the_lowest_form_eV": {"r²SCAN": 0.53}}, {"form": "G", "Ge": {"height_A": 1.31, "neighbours_A": {"Mo": [2.75, 2.75, 2.77, 2.83, 2.87, 2.87, 2.88, 2.88, 2.92]}, "next_atom_beyond_those_A": 3.46, "Voronoi_volume_A3": 19.1, "from_the_nearest_Mo_site_A": 1.28, "Bader_charge_e": -0.52}, "emptiest_Mo_site_before_it_was_emptied": {"height_A": 2.09, "neighbours_A": {"Mo": [2.6, 2.64, 2.72, 2.73, 2.73, 2.8, 2.89, 2.89, 3.12, 3.12, 3.16, 3.17, 3.17]}, "next_atom_beyond_those_A": 4.03, "Voronoi_volume_A3": 16.2}, "nearest_atom_to_that_site_now_A": 1.51, "Ge_to_that_A": 1.51, "over_the_lowest_form_eV": {"r²SCAN": 0.62}}, {"form": "H", "Ge": {"height_A": 1.54, "neighbours_A": {"Mo": [2.54, 2.6, 2.6, 2.68, 2.68, 2.69, 2.79, 2.86, 2.96, 2.98, 2.98]}, "next_atom_beyond_those_A": 3.77, "Voronoi_volume_A3": 15.2, "from_the_nearest_Mo_site_A": 0.22, "Bader_charge_e": -0.71}, "emptiest_Mo_site_before_it_was_emptied": {"height_A": 0.08, "neighbours_A": {"Mo": [2.55, 2.6, 2.64, 2.67, 2.67, 2.67, 2.67, 2.96, 2.97, 3.07, 3.07]}, "next_atom_beyond_those_A": 4.21, "Voronoi_volume_A3": 15.1}, "nearest_atom_to_that_site_now_A": 2.25, "Ge_to_that_A": 4.66, "over_the_lowest_form_eV": {"r²SCAN": 0.64}}, {"form": "I", "Ge": {"height_A": 2.07, "neighbours_A": {"Mo": [2.6, 2.66, 2.69, 2.81, 2.81, 2.82, 3.02, 3.03, 3.12, 3.12, 3.13, 3.13, 3.14]}, "next_atom_beyond_those_A": 3.98, "Voronoi_volume_A3": 17.0, "from_the_nearest_Mo_site_A": 0.02, "Bader_charge_e": -0.57}, "emptiest_Mo_site_before_it_was_emptied": {"height_A": 1.47, "neighbours_A": {"Mo": [2.63, 2.64, 2.67, 2.67, 2.68, 2.68, 2.73, 2.85, 3.07, 3.17, 3.17, 3.29, 3.29]}, "next_atom_beyond_those_A": 4.32, "Voronoi_volume_A3": 15.7}, "nearest_atom_to_that_site_now_A": 1.67, "Ge_to_that_A": 5.18, "host_atoms_well_off_their_sites": 1, "over_the_lowest_form_eV": {"r²SCAN": 0.95}}, {"form": "J", "Ge": {"height_A": 2.12, "neighbours_A": {"Mo": [2.55, 2.65, 2.67, 2.74, 2.78, 2.85, 2.98, 3.03, 3.08, 3.11, 3.19, 3.23, 3.33]}, "next_atom_beyond_those_A": 4.02, "Voronoi_volume_A3": 16.9, "from_the_nearest_Mo_site_A": 0.05, "Bader_charge_e": -0.58}, "emptiest_Mo_site_before_it_was_emptied": {"height_A": 0.08, "neighbours_A": {"Mo": [2.55, 2.6, 2.64, 2.67, 2.67, 2.67, 2.67, 2.96, 2.97, 3.07, 3.07]}, "next_atom_beyond_those_A": 4.21, "Voronoi_volume_A3": 15.1}, "nearest_atom_to_that_site_now_A": 2.28, "Ge_to_that_A": 4.29, "over_the_lowest_form_eV": {"r²SCAN": 1.0}}], "lowest_form_over_the_lowest_state_of_Ge_here_eV": {"r²SCAN": 1.56, "PBEsol": 1.55, "RPBE": 1.47}, "main_hops": [{"hop": 1, "between_forms": ["E", "D"], "atoms_that_move_A": [["Ge", 2.39]], "Ge_at_the_top": {"height_A": 0.79, "neighbours_A": {"Mo": [2.43, 2.48, 2.56, 2.73, 2.75]}, "next_atom_beyond_those_A": 3.08, "Voronoi_volume_A3": 17.6, "Bader_charge_e": -0.61}, "top_over_its_two_ends_eV": {"r²SCAN": [0.52, 0.58]}, "top_over_the_lowest_form_eV": {"r²SCAN": 0.86}}, {"hop": 2, "between_forms": ["C", "one that isn't listed"], "atoms_that_move_A": [["Mo", 2.38]], "Mo_at_the_top": {"height_A": 0.61, "neighbours_A": {"Mo": [2.38, 2.47, 2.61, 2.69, 2.86, 3.0]}, "next_atom_beyond_those_A": 3.16, "Voronoi_volume_A3": 17.8, "Bader_charge_e": -0.07}, "top_over_the_lowest_form_eV": {"r²SCAN": 1.22}}, {"hop": 3, "between_forms": ["F", "H"], "atoms_that_move_A": [["Mo", 2.26], ["Mo", 1.19]], "Mo_at_the_top": {"height_A": 0.89, "neighbours_A": {"Mo": [2.43, 2.45, 2.59, 2.78, 2.84, 3.01, 3.03]}, "next_atom_beyond_those_A": 3.18, "Voronoi_volume_A3": 17.6, "Bader_charge_e": -0.11}, "top_over_its_two_ends_eV": {"r²SCAN": [0.78, 0.68]}, "top_over_the_lowest_form_eV": {"r²SCAN": 1.32}}, {"hop": 4, "between_forms": ["G", "J"], "atoms_that_move_A": [["Mo", 2.36], ["Ge", 1.53]], "Ge_at_the_top": {"height_A": 1.96, "neighbours_A": {"Mo": [2.57, 2.65, 2.86, 2.9, 2.92, 2.93, 2.95, 2.96, 3.1, 3.25]}, "next_atom_beyond_those_A": 3.29, "Voronoi_volume_A3": 18.4, "Bader_charge_e": -0.53}, "top_over_its_two_ends_eV": {"r²SCAN": [1.32, 0.95]}, "top_over_the_lowest_form_eV": {"r²SCAN": 1.94}}, {"hop": 5, "between_forms": ["J", "I"], "atoms_that_move_A": [["Mo", 2.4], ["Mo", 1.3]], "Mo_at_the_top": {"height_A": 0.82, "neighbours_A": {"Mo": [2.4, 2.48, 2.6, 2.67, 2.88, 3.01]}, "next_atom_beyond_those_A": 3.14, "Voronoi_volume_A3": 17.8, "Bader_charge_e": -0.1}, "top_over_its_two_ends_eV": {"r²SCAN": [1.02, 1.08]}, "top_over_the_lowest_form_eV": {"r²SCAN": 2.02}}], "lowest_route_along_[1-10]": {"hops_in_a_repeat": 16, "repeat_A": {"[1-10]": 4.46, "[22-1]": 0.0}, "highest_hop": 3, "migration_barrier_eV": {"r²SCAN": 1.32, "PBEsol": 1.2, "RPBE": 1.17}}, "lowest_route_along_[22-1]": {"hops_in_a_repeat": 14, "repeat_A": {"[1-10]": 2.23, "[22-1]": 4.73}, "highest_hop": 5, "migration_barrier_eV": {"r²SCAN": 2.02, "PBEsol": 1.87, "RPBE": 1.78}}}, {"defect": "Ge as an interstitial, or on a site beside an interstitial Mo atom", "searched": {"PET-MAD": {"starts": 197, "forms": 112, "paths": 1336}, "r²SCAN": {"forms": 25, "paths": 19, "further_tops_looked_at": 164}}, "forms": [{"form": "A", "Ge": {"height_A": 0.09, "neighbours_A": {"Mo": [2.47, 2.48, 2.49, 2.5, 2.52, 2.52, 2.7, 2.97]}, "next_atom_beyond_those_A": 3.41, "Voronoi_volume_A3": 14.6, "from_the_nearest_Mo_site_A": 1.67, "Bader_charge_e": -0.7}, "host_atoms_well_off_their_sites": 1, "over_the_lowest_form_eV": {"r²SCAN": 0.0}}, {"form": "B", "Ge": {"height_A": 0.1, "neighbours_A": {"Mo": [2.47, 2.48, 2.49, 2.5, 2.52, 2.52, 2.7, 2.96]}, "next_atom_beyond_those_A": 3.42, "Voronoi_volume_A3": 14.6, "from_the_nearest_Mo_site_A": 1.66, "Bader_charge_e": -0.7}, "host_atoms_well_off_their_sites": 1, "over_the_lowest_form_eV": {"r²SCAN": 0.02}}, {"form": "C", "Ge": {"height_A": 1.35, "neighbours_A": {"Mo": [2.33, 2.4, 2.54, 2.57, 2.62, 2.68, 2.69, 2.97, 3.01]}, "next_atom_beyond_those_A": 3.39, "Voronoi_volume_A3": 14.6, "from_the_nearest_Mo_site_A": 1.06, "Bader_charge_e": -0.65}, "Mo_atom_farthest_off_a_site": {"height_A": 0.95, "neighbours_A": {"Ge": [2.33], "Mo": [2.55, 2.55, 2.58, 2.63, 2.77, 2.92]}, "next_atom_beyond_those_A": 3.1, "Voronoi_volume_A3": 15.5, "from_the_nearest_Mo_site_A": 1.27}, "Ge_to_that_A": 2.33, "host_atoms_well_off_their_sites": 1, "over_the_lowest_form_eV": {"r²SCAN": 0.9}}, {"form": "D", "Ge": {"height_A": 1.31, "neighbours_A": {"Mo": [2.63, 2.65, 2.65, 2.74, 2.75, 2.76, 2.77, 2.96, 2.96, 3.03, 3.03]}, "next_atom_beyond_those_A": 3.57, "Voronoi_volume_A3": 16.3, "from_the_nearest_Mo_site_A": 0.17, "Bader_charge_e": -0.64}, "Mo_atom_farthest_off_a_site": {"height_A": 0.48, "neighbours_A": {"Mo": [2.36, 2.5, 2.54, 2.66, 2.67, 2.85, 2.95, 2.95, 2.95, 3.11, 3.12]}, "next_atom_beyond_those_A": 3.66, "Voronoi_volume_A3": 15.2, "from_the_nearest_Mo_site_A": 1.44}, "Ge_to_that_A": 4.73, "host_atoms_well_off_their_sites": 2, "over_the_lowest_form_eV": {"r²SCAN": 1.16}}, {"form": "E", "Ge": {"height_A": 1.31, "neighbours_A": {"Mo": [2.6, 2.66, 2.66, 2.7, 2.74, 2.74, 2.8, 3.09, 3.11, 3.11, 3.12, 3.12]}, "next_atom_beyond_those_A": 3.76, "Voronoi_volume_A3": 16.6, "from_the_nearest_Mo_site_A": 0.29, "Bader_charge_e": -0.63}, "Mo_atom_farthest_off_a_site": {"height_A": 0.09, "neighbours_A": {"Mo": [2.4, 2.53, 2.54, 2.63, 2.72, 2.74, 2.8]}, "next_atom_beyond_those_A": 3.12, "Voronoi_volume_A3": 15.8, "from_the_nearest_Mo_site_A": 1.22}, "Ge_to_that_A": 3.12, "host_atoms_well_off_their_sites": 2, "over_the_lowest_form_eV": {"r²SCAN": 1.25}}, {"form": "F", "Ge": {"height_A": 1.29, "neighbours_A": {"Mo": [2.64, 2.67, 2.67, 2.71, 2.73, 2.73, 2.78, 2.91, 2.92, 3.0, 3.12]}, "next_atom_beyond_those_A": 3.69, "Voronoi_volume_A3": 16.4, "from_the_nearest_Mo_site_A": 0.26, "Bader_charge_e": -0.69}, "Mo_atom_farthest_off_a_site": {"height_A": 1.11, "neighbours_A": {"Mo": [2.27, 2.53, 2.57, 2.58, 2.6, 2.63]}, "next_atom_beyond_those_A": 2.95, "Voronoi_volume_A3": 15.1, "from_the_nearest_Mo_site_A": 1.43}, "Ge_to_that_A": 4.97, "host_atoms_well_off_their_sites": 2, "over_the_lowest_form_eV": {"r²SCAN": 1.71}}], "lowest_form_over_the_lowest_state_of_Ge_here_eV": {"r²SCAN": 1.06, "PBEsol": 1.02, "RPBE": 0.91}, "main_hops": [{"hop": 1, "between_forms": ["C", "A"], "atoms_that_move_A": [["Ge", 2.03], ["Mo", 1.35]], "Ge_at_the_top": {"height_A": 0.94, "neighbours_A": {"Mo": [2.32, 2.37, 2.58, 2.61, 2.64, 2.75, 2.91]}, "next_atom_beyond_those_A": 3.05, "Voronoi_volume_A3": 15.2, "Bader_charge_e": -0.55}, "top_over_its_two_ends_eV": {"r²SCAN": [0.25, 1.16]}, "top_over_the_lowest_form_eV": {"r²SCAN": 1.16}}, {"hop": 2, "between_forms": ["E", "A"], "atoms_that_move_A": [["Mo", 3.18], ["Ge", 2.46], ["Mo", 1.23], ["Mo", 0.92]], "Ge_at_the_top": {"height_A": 1.34, "neighbours_A": {"Mo": [2.58, 2.61, 2.69, 2.71, 2.72, 2.73, 2.77, 2.78, 2.94, 3.18]}, "next_atom_beyond_those_A": 3.45, "Voronoi_volume_A3": 16.1, "Bader_charge_e": -0.66}, "top_over_its_two_ends_eV": {"r²SCAN": [0.45, 1.71]}, "top_over_the_lowest_form_eV": {"r²SCAN": 1.71}}, {"hop": 3, "between_forms": ["F", "D"], "atoms_that_move_A": [["Mo", 1.33], ["Mo", 1.27]], "Mo_at_the_top": {"height_A": 1.05, "neighbours_A": {"Mo": [2.4, 2.62, 2.69, 2.69, 2.72, 2.81, 2.81, 3.05, 3.05, 3.15, 3.25]}, "next_atom_beyond_those_A": 3.61, "Voronoi_volume_A3": 16.0, "Bader_charge_e": -0.1}, "top_over_its_two_ends_eV": {"r²SCAN": [0.3, 0.85]}, "top_over_the_lowest_form_eV": {"r²SCAN": 2.01}}], "lowest_route_along_[1-10]": {"hops_in_a_repeat": 3, "repeat_A": {"[1-10]": 4.46, "[22-1]": 0.0}, "highest_hop": 1, "migration_barrier_eV": {"r²SCAN": 1.16, "PBEsol": 1.14, "RPBE": 1.1}}, "lowest_route_along_[22-1]": {"hops_in_a_repeat": 10, "repeat_A": {"[1-10]": 2.23, "[22-1]": 4.73}, "highest_hop": 3, "migration_barrier_eV": {"r²SCAN": 2.01, "PBEsol": 1.97, "RPBE": 1.93}}}], "result": {"in the perfect crystal": {"carried_in_r²SCAN_by": "Ge in place of Mo, with one Mo vacancy", "activation_energy_eV": {"r²SCAN": 4.2, "PBEsol": 4.04, "RPBE": 3.76}}, "along [1-10]": {"carried_in_r²SCAN_by": "Ge as an interstitial, or on a site beside an interstitial Mo atom", "activation_energy_eV": {"r²SCAN": 2.22, "PBEsol": 2.16, "RPBE": 2.01}}, "along [22-1]": {"carried_in_r²SCAN_by": "Ge as an interstitial, or on a site beside an interstitial Mo atom", "activation_energy_eV": {"r²SCAN": 3.07, "PBEsol": 2.99, "RPBE": 2.84}}, "segregation_energy_eV_negative_if_bound": {"r²SCAN": -1.18, "PBEsol": -1.07, "RPBE": -1.02}, "easiest_top_over_the_lowest_state_in_the_perfect_crystal_eV": {"r²SCAN": 1.04, "PBEsol": 1.09, "RPBE": 0.99}, "easiest_direction_less_the_perfect_crystal_eV": {"r²SCAN": -1.98, "PBEsol": -1.87, "RPBE": -1.75}, "agreement": "The methods agree on the sign. In r²SCAN, PBEsol and RPBE the activation energy is lower along the boundary. They span 0.23 eV, or 12% of the largest.", "with_the_segregation_energy_counted": {"about": "That difference plus the segregation energy is the change in the activation energy of the flux of Ge, while it's dilute and in equilibrium with the perfect crystal. A strongly bound one soon fills its sites, and then gains less.", "easiest_direction_less_the_perfect_crystal_eV": {"r²SCAN": -3.16, "PBEsol": -2.94, "RPBE": -2.76}, "agreement": "The methods agree on the sign. In r²SCAN, PBEsol and RPBE that flux has a lower activation energy along the boundary. They span 0.40 eV, or 13% of the largest."}, "log10_rates": {"about": "The common logarithm of (kT/h) exp(−E/kT), per second, with that activation energy as E. The prefactor is assumed, and entropies and correlation are left out, so it may be off by a few powers of ten.", "at_100_C": {"easiest direction": {"r²SCAN": -17.1, "PBEsol": -16.3, "RPBE": -14.3, "spread": 2.8}, "perfect crystal": {"r²SCAN": -43.8, "PBEsol": -41.7, "RPBE": -37.9, "spread": 5.9}}, "at_400_C": {"easiest direction": {"r²SCAN": -3.5, "PBEsol": -3.0, "RPBE": -1.9, "spread": 1.6}, "perfect crystal": {"r²SCAN": -18.3, "PBEsol": -17.1, "RPBE": -15.0, "spread": 3.3}}}}, "structures": {"of": "Ge as an interstitial, or on a site beside an interstitial Mo atom, at the boundary, relaxed in r²SCAN", "cell_A": [[8.9117, 0.0, 0.0], [0.0, 9.4523, 0.0], [0.0, 0.0, 27.2938]], "boundary_at_z_A": 13.65, "symbols": "Mo Mo Mo Mo Mo Mo Mo Mo Mo Mo Mo Mo Mo Mo Mo Mo Mo Mo Mo Mo Mo Mo Mo Mo Mo Mo Mo Mo Mo Mo Mo Mo Mo Mo Mo Mo Mo Mo Mo Mo Mo Mo Mo Mo Mo Mo Mo Mo Mo Mo Mo Mo Mo Mo Mo Mo Mo Mo Mo Mo Mo Mo Mo Mo Mo Mo Mo Mo Mo Mo Mo Mo Mo Mo Mo Mo Mo Mo Mo Mo Mo Mo Mo Mo Mo Mo Mo Mo Mo Mo Mo Mo Mo Mo Mo Mo Mo Mo Mo Mo Mo Mo Mo Mo Mo Mo Mo Mo Mo Mo Mo Mo Mo Mo Mo Mo Mo Mo Mo Mo Mo Mo Mo Mo Mo Mo Mo Mo Mo Mo Mo Mo Mo Mo Mo Mo Mo Mo Mo Mo Mo Mo Mo Mo Ge", "lowest_form_A": [[1.11, 3.7, 0.08], [1.11, 1.07, 0.3], [-1.11, 3.19, 1.47], [3.34, 0.53, 25.36], [-1.11, 3.08, 26.03], [5.57, 3.7, 0.08], [5.57, 1.07, 0.3], [3.34, 3.19, 1.47], [7.8, 0.53, 25.36], [3.34, 3.08, 26.03], [3.34, 8.43, 0.08], [3.34, 5.8, 0.3], [1.11, 7.92, 1.47], [5.57, 5.26, 25.36], [1.11, 7.8, 26.03], [7.8, 8.43, 0.08], [7.8, 5.8, 0.3], [5.57, 7.92, 1.47], [10.03, 5.26, 25.36], [5.57, 7.8, 26.03], [3.34, 0.62, 2.08], [1.12, 2.66, 2.85], [1.12, 0.05, 3.54], [3.34, 2.12, 4.33], [1.12, 4.24, 5.02], [1.12, 1.61, 5.79], [-1.11, 3.72, 6.49], [3.34, 1.08, 7.29], [1.12, 3.19, 7.98], [1.12, 0.56, 8.76], [-1.11, 2.65, 9.43], [3.33, 0.0, 10.24], [1.12, 2.14, 10.96], [-1.16, 4.21, 11.51], [3.36, 1.58, 12.34], [1.07, 1.1, 13.72], [1.99, 3.7, 13.74], [3.34, 1.53, 15.14], [-1.17, 4.16, 15.98], [1.11, 2.08, 16.52], [1.12, 4.67, 17.27], [-1.12, 2.58, 18.06], [1.11, 0.48, 18.71], [1.11, 3.1, 19.5], [3.33, 0.99, 20.21], [-1.12, 3.63, 21.01], [1.11, 1.52, 21.7], [1.11, 4.14, 22.45], [3.34, 2.02, 23.17], [-1.11, 4.68, 23.96], [1.12, 2.56, 24.66], [7.8, 0.62, 2.08], [5.57, 2.66, 2.85], [5.57, 0.06, 3.54], [7.8, 2.12, 4.32], [5.57, 4.24, 5.02], [5.57, 1.61, 5.78], [3.34, 3.72, 6.5], [7.8, 1.07, 7.28], [5.57, 3.18, 7.97], [5.56, 0.55, 8.73], [3.35, 2.67, 9.46], [7.8, -0.02, 10.19], [5.56, 2.12, 10.92], [3.43, 4.21, 11.62], [7.71, 1.44, 12.27], [5.53, 0.97, 13.72], [5.46, 3.59, 13.87], [7.7, 1.43, 15.21], [3.41, 4.15, 15.86], [5.55, 2.06, 16.56], [5.56, 4.68, 17.28], [3.34, 2.58, 18.04], [5.56, 0.47, 18.74], [5.56, 3.1, 19.51], [7.8, 0.99, 20.21], [3.34, 3.63, 21.0], [5.57, 1.52, 21.7], [5.57, 4.14, 22.46], [7.8, 2.02, 23.17], [3.34, 4.68, 23.95], [5.57, 2.56, 24.66], [5.57, 5.35, 2.07], [3.34, 7.38, 2.84], [3.34, 4.78, 3.54], [5.57, 6.85, 4.32], [3.34, 8.97, 5.03], [3.34, 6.34, 5.78], [1.12, 8.45, 6.5], [5.57, 5.8, 7.28], [3.34, 7.91, 8.0], [3.34, 5.29, 8.72], [1.12, 7.4, 9.46], [5.58, 4.76, 10.21], [3.35, 6.88, 10.96], [1.12, 8.91, 11.74], [5.64, 6.37, 12.36], [3.42, 5.84, 13.74], [3.31, 8.43, 13.97], [5.62, 6.3, 15.14], [1.11, 8.84, 15.72], [3.34, 6.8, 16.54], [3.33, 9.39, 17.24], [1.11, 7.32, 18.03], [3.34, 5.21, 18.77], [3.33, 7.83, 19.5], [5.56, 5.72, 20.22], [1.11, 8.36, 21.0], [3.34, 6.25, 21.71], [3.34, 8.87, 22.45], [5.57, 6.75, 23.17], [1.11, 9.41, 23.95], [3.34, 7.28, 24.66], [10.03, 5.35, 2.08], [7.8, 7.38, 2.84], [7.8, 4.78, 3.54], [10.03, 6.85, 4.33], [7.8, 8.97, 5.02], [7.8, 6.34, 5.78], [5.57, 8.45, 6.5], [10.03, 5.8, 7.29], [7.81, 7.91, 7.98], [7.8, 5.3, 8.71], [5.58, 7.4, 9.46], [10.04, 4.75, 10.24], [7.82, 6.89, 10.96], [5.56, 8.87, 11.66], [10.06, 6.38, 12.36], [7.83, 5.75, 13.74], [7.79, 8.36, 13.99], [10.05, 6.29, 15.14], [5.55, 8.81, 15.8], [7.81, 6.8, 16.56], [7.79, 9.36, 17.27], [5.56, 7.32, 18.04], [7.8, 5.22, 18.79], [7.8, 7.83, 19.51], [10.03, 5.72, 20.21], [5.57, 8.36, 21.0], [7.8, 6.25, 21.72], [7.8, 8.87, 22.45], [10.02, 6.75, 23.16], [5.57, 9.41, 23.95], [7.8, 7.28, 24.67], [-0.5, 3.3, 13.73]], "top_of_the_easiest_route_A": [[1.11, 3.7, 0.08], [1.11, 1.07, 0.3], [-1.11, 3.19, 1.47], [3.34, 0.53, 25.36], [-1.11, 3.08, 26.03], [5.57, 3.7, 0.08], [5.57, 1.07, 0.3], [3.34, 3.19, 1.47], [7.8, 0.53, 25.36], [3.34, 3.08, 26.03], [3.34, 8.43, 0.08], [3.34, 5.8, 0.3], [1.11, 7.92, 1.47], [5.57, 5.26, 25.36], [1.11, 7.8, 26.03], [7.8, 8.43, 0.08], [7.8, 5.8, 0.3], [5.57, 7.92, 1.47], [10.03, 5.26, 25.36], [5.57, 7.8, 26.03], [3.36, 0.63, 2.07], [1.14, 2.66, 2.84], [1.15, 0.06, 3.54], [3.39, 2.13, 4.33], [1.18, 4.26, 5.02], [1.18, 1.63, 5.78], [-1.03, 3.74, 6.49], [3.43, 1.1, 7.28], [1.21, 3.22, 7.98], [1.21, 0.58, 8.74], [-0.99, 2.7, 9.45], [3.46, 0.03, 10.23], [1.25, 2.13, 10.9], [-0.98, 4.21, 11.62], [3.46, 1.56, 12.33], [1.09, 1.07, 13.75], [1.87, 3.8, 12.93], [3.28, 1.54, 15.11], [-1.45, 4.15, 16.02], [1.0, 1.99, 16.63], [1.01, 4.63, 17.29], [-1.24, 2.55, 18.1], [1.02, 0.43, 18.74], [1.03, 3.07, 19.52], [3.26, 0.96, 20.21], [-1.18, 3.61, 21.02], [1.06, 1.5, 21.7], [1.07, 4.13, 22.46], [3.3, 2.01, 23.17], [-1.14, 4.68, 23.96], [1.1, 2.55, 24.66], [7.82, 0.63, 2.08], [5.6, 2.66, 2.84], [5.61, 0.06, 3.54], [7.85, 2.13, 4.33], [5.63, 4.26, 5.02], [5.64, 1.63, 5.78], [3.42, 3.74, 6.49], [7.89, 1.1, 7.29], [5.67, 3.21, 7.97], [5.68, 0.58, 8.74], [3.47, 2.69, 9.41], [7.9, 0.05, 10.26], [5.7, 2.16, 10.96], [3.71, 4.26, 11.52], [7.87, 1.66, 12.37], [5.59, 1.01, 13.72], [5.4, 3.62, 13.99], [7.66, 1.45, 15.2], [3.23, 4.1, 15.79], [5.43, 2.02, 16.56], [5.38, 4.66, 17.3], [3.24, 2.56, 18.04], [5.47, 0.44, 18.74], [5.47, 3.07, 19.52], [7.72, 0.96, 20.22], [3.27, 3.61, 21.0], [5.51, 1.5, 21.71], [5.52, 4.13, 22.46], [7.76, 2.01, 23.17], [3.32, 4.68, 23.95], [5.56, 2.55, 24.66], [5.59, 5.36, 2.07], [3.37, 7.39, 2.85], [3.38, 4.79, 3.54], [5.62, 6.86, 4.32], [3.4, 8.99, 5.03], [3.41, 6.36, 5.78], [1.2, 8.47, 6.5], [5.66, 5.84, 7.27], [3.44, 7.94, 7.99], [3.46, 5.33, 8.72], [1.22, 7.44, 9.46], [5.75, 4.8, 10.18], [3.46, 6.93, 10.96], [1.2, 8.96, 11.72], [5.73, 6.37, 12.37], [3.42, 5.82, 13.72], [3.27, 8.43, 14.04], [5.52, 6.27, 15.11], [1.03, 8.79, 15.72], [3.24, 6.77, 16.52], [3.24, 9.35, 17.23], [1.02, 7.29, 18.02], [3.24, 5.18, 18.76], [3.26, 7.8, 19.49], [5.49, 5.7, 20.22], [1.05, 8.34, 21.0], [3.29, 6.23, 21.71], [3.3, 8.85, 22.45], [5.53, 6.74, 23.17], [1.09, 9.4, 23.95], [3.33, 7.28, 24.67], [10.05, 5.35, 2.07], [7.83, 7.39, 2.85], [7.84, 4.79, 3.54], [10.08, 6.86, 4.32], [7.86, 8.99, 5.03], [7.87, 6.36, 5.79], [5.65, 8.47, 6.5], [10.12, 5.83, 7.27], [7.9, 7.94, 8.0], [7.92, 5.32, 8.73], [5.69, 7.44, 9.46], [10.16, 4.8, 10.21], [7.93, 6.92, 10.97], [5.69, 8.92, 11.68], [10.13, 6.45, 12.37], [7.84, 5.67, 13.73], [7.79, 8.3, 13.93], [9.97, 6.18, 15.14], [5.47, 8.81, 15.76], [7.7, 6.78, 16.55], [7.69, 9.34, 17.25], [5.47, 7.3, 18.03], [7.7, 5.19, 18.8], [7.72, 7.8, 19.5], [9.95, 5.7, 20.21], [5.5, 8.34, 21.0], [7.74, 6.23, 21.72], [7.75, 8.85, 22.46], [9.99, 6.74, 23.16], [5.55, 9.4, 23.95], [7.78, 7.28, 24.67], [0.28, 3.43, 14.58]]}, "run_times": ["search for forms and paths on the learned potential PET-MAD, 40 runs (127 to 145 atoms): 2 to 3,217 s each on 8 vCPUs (AMD EPYC, AMD EPYC 9755, Intel Xeon).", "search for forms and paths on the learned potential PET-MAD, 4 runs (143 to 145 atoms): 26 to 5,736 s each on 16 vCPUs (AMD EPYC, AMD EPYC 9755, Intel Xeon 6975P-C).", "force constants on the learned potential PET-MAD, from which DFT's optimiser starts, 31 runs (143 to 145 atoms): 31 to 233 s each on 8 vCPUs (AMD EPYC, AMD EPYC 9755, Intel Xeon).", "r²SCAN relaxations of forms, paths and saddles in the DFT code, 42 runs (143 to 145 atoms): 16 to 246 s each on one H100.", "r²SCAN single point, with a search for lower electronic states, in the DFT code, 30 runs (127 to 145 atoms): 33 to 61 s each on one H100.", "PBEsol stresses of the perfect crystal, for its lattice, in the DFT code (1 atoms): 5 s on 16 vCPUs (AMD EPYC).", "PBEsol single point, with a search for lower electronic states, in the DFT code, 12 runs (127 to 145 atoms): 20 to 24 s each on one H100.", "RPBE stresses of the perfect crystal, for its lattice, in the DFT code (1 atoms): 4 s on 16 vCPUs (AMD EPYC).", "RPBE single point, with a search for lower electronic states, in the DFT code, 12 runs (127 to 145 atoms): 16 to 32 s each on one H100.", "r²SCAN single point, with a search for lower electronic states, in the DFT code (144 atoms): 53 s on one H200.", "PBEsol single point, with a search for lower electronic states, in the DFT code (144 atoms): 33 s on one H200.", "RPBE single point, with a search for lower electronic states, in the DFT code (144 atoms): 27 s on one H200.", "r²SCAN relaxations of forms, paths and saddles in the DFT code, 5 runs (127 to 128 atoms): 414 to 1,269 s each on 8 vCPUs (AMD EPYC 9755).", "r²SCAN single point, with a search for lower electronic states, in the DFT code (128 atoms): 265 s on 16 vCPUs (AMD EPYC).", "PBEsol single point, with a search for lower electronic states, in the DFT code (128 atoms): 143 s on 16 vCPUs (AMD EPYC).", "RPBE single point, with a search for lower electronic states, in the DFT code (128 atoms): 108 s on 16 vCPUs (AMD EPYC)."]}